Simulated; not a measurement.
{"formula": "KAgTeF6", "space_group": "P3", "property": "spin–orbit splittings at the band edges", "method": {"name": "r²SCAN with spin–orbit coupling", "program": "dft", "known_error": "In our tests on 11 semiconductors with no atom heavier than tellurium, r²SCAN's split-off energies were typically 5% under the measured ones (in Carrier and Wei, arXiv:cond-mat/0403409), while its gaps are usually too narrow, and its spin splittings have had only one test against measurement (Sakano et al., arXiv:1205.3005)."}, "notes": ["The bands, and so the gap, were made self-consistent with spin–orbit coupling, with no atom moved.", "Coordinates of k are in the reciprocal axes of the conventional cell.", "The remaining notes are on the crystal's structure and ground state.", "r²SCAN puts Cu's and Ag's filled d levels too high, so such a compound's gap is typically 1 to 2 eV too narrow, and can close.", "With spin–orbit coupling a gap in r²SCAN is usually too narrow, so it needn't be nearer the real one than the gap without."], "values": {"r²SCAN_gap_without_the_coupling_eV": 3.96, "r²SCAN_gap_with_the_coupling_eV": 3.78, "valence_top_at": "H", "conduction_bottom_at": "near k = (0.42, 0.11, 0.03)", "valence_spin_splitting_meV": 170, "conduction_spin_splitting_meV": 72, "conduction_spin_splitting_coefficient_α_eV_Å": 0.31}, "structure": {"cell": {"a": 6.267, "c": 4.123}, "sites": [["K", "1a", 0, 0, 0], ["Ag", "1b", "1/3", "2/3", 0.4926], ["Te", "1c", "2/3", "1/3", 0.3958], ["F", "3d", 0.3031, 0.0188, 0.5145], ["F", "3d", 0.4561, 0.3773, 0.0867]], "relaxed_in": "r²SCAN", "starting_structure": "a calculated one from the Alexandria database"}, "ground_state": {"method": "r²SCAN", "program": "dft", "energy_above_hull_meV_per_atom": 49, "magnetic_order": "none"}, "notes_on_the_results": {"notes": ["Without the coupling, neither edge is a threefold level that lies clear of the other bands, so no split-off energy is given.", "Spins at the valence edge: the band's two branches lie 171 meV apart, with their spins along [0 0 1]. The edge is a valley away from the k-points at which time reversal makes them meet, so it has no linear coefficient. Of such points the band comes nearest to the edge at L, 41 meV lower, near which its branches part by 2αk, with α of 0.30 eV Å roughly along [0 1 0] and next to nothing across it.", "Spins at the conduction edge: the band's two branches lie 72 meV apart. The edge lies 0.123 Å⁻¹ from M, where time reversal makes them meet, and 15 meV lower than the band there. Near M they part by 2αk, with a linear coefficient α of 0.31 eV Å roughly along [1 0 0], 0.26 roughly along [1 2 1], and next to nothing at right angles to both. The spins mix Rashba's pattern with Dresselhaus's. Their component along any one axis makes up at most 58% of their squared length, with each direction of k weighted by its splitting squared. The points that are equivalent to it, or nearly, have other axes, and over them all the share is 48%. Rashba's pattern makes up 52% of the spins' squared length, with the same weights."]}, "run_times": {"this_property": ["r²SCAN+SOC single point with band energies (9 atoms, 72 k-points, with a search for the band edges over many further k-points): 8 s on 16 vCPUs (AMD EPYC)."]}}